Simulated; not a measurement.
{"formula": "MgScZrS4", "space_group": "Imma", "property": "orbital make-up of the electronic states", "method": {"name": "r²SCAN, with Löwdin's projections of the states", "program": "our DFT code", "known_error": "In our tests on 61 crystals, our DFT code and VASP agreed within 0.05 eV on a centre and 1 point on a share nine times in ten, but another choice of orbitals often changes a share by 10 to 60% of itself, and typically moves a centre by 0.1 eV, or by 0.3 for an early metal's d and 0.7 for a metal's p."}, "notes": ["Our DFT code projects the states on free atoms' orbitals, made orthogonal by Löwdin's method, and our own script averages over energy, so counts and shares are approximate.", "A shell's centre is the mean energy of the middle 80% of its filled states, over all its element's atoms, and its marks are the means around their 10% and 90% points. Its count includes its share of the bonds, so a formally empty shell has one too.", "Energies are from the Fermi level, and states are counted down to −17 eV. A shell may have gaps between its marks, so its centre is a mean and needn't be a level. Weight in a distant band can pull a mark far out, and the centre too.", "Densities of states are of both spins, and are converged to about 5%, except beside narrow peaks and in dips. Those at the Fermi level are averaged over about 0.1 eV, so beside a steep edge they take in its tail.", "The rest of the states lies in shells that aren't named, such as most elements' outer s, or in no orbital, as between the atoms. Most metals' empty p shells aren't projected on, so their neighbours' counts and shares take in part of that weight.", "The d shell of Sc is wide enough to take in part of the neighbours' states, so its weight in the filled states and at the Fermi level can be too high."], "values": {"filled_shells": {"Sc 3d": {"electrons_per_atom": 1.6, "centre_eV": null, "lower_mark_eV": null, "upper_mark_eV": -1.3}, "Zr 4d": {"electrons_per_atom": 2.7, "centre_eV": null, "lower_mark_eV": null, "upper_mark_eV": -0.2}, "S 3p": {"electrons_per_atom": 4.9, "centre_eV": -4.45, "lower_mark_eV": -5.9, "upper_mark_eV": -3.1}}, "states_at_the_fermi_level_per_eV_per_atom": 0.37, "mean_states_per_eV_per_atom_in_ranges_from_the_fermi_level": {"−1.5 to 0 eV": 0.095, "−0.3 to 0 eV": 0.31, "0 to 0.3 eV": 0.49, "0 to 1.5 eV": 0.64}, "shares_at_the_fermi_level_percent": {"Zr 4d": 56, "Sc 3d": 24, "S 3p": 11, "the rest": 9}, "states_at_the_fermi_level_per_eV_per_atom_of_its_element": {"Sc 3d": 0.61, "Zr 4d": 1.44, "S 3p": 0.071}}, "structure": {"cell": {"a": 7.399, "b": 7.638, "c": 10.718}, "sites": [["Mg", "4e", 0, 0.25, 0.6262], ["Sc", "4a", 0, 0, 0], ["Zr", "4c", 0.25, 0.25, 0.25], ["S", "8h", 0, 0.0101, 0.2423], ["S", "8i", 0.2368, 0.25, 0.0083]], "relaxed_in": "r²SCAN", "starting_structure": "a calculated one from the Alexandria database"}, "ground_state": {"method": "r²SCAN", "program": "our DFT code", "energy_above_hull_meV_per_atom": 47, "magnetic_order": "none"}, "notes_on_the_results": {"notes": ["Part of Sc 3d lies far down, among the s bands, which pull its lower mark down to −10.8 eV, and can pull its centre too, which comes out at −4.53 eV, so neither is given as a value.", "Part of Zr 4d lies far down, among the s bands, which pull its lower mark down to −10.8 eV, and can pull its centre too, which comes out at −4.30 eV, so neither is given as a value.", "Within 1.5 eV of the Fermi level the density of states, per eV and atom and averaged over about 0.1 eV, is highest (0.86) at +1.35 eV. Unaveraged, it is under 0.002, as in a gap or a very light band, from about −2.33 to −0.78 eV."]}, "run_times": {"this_property": ["Our DFT code, r²SCAN single point with density of states (14 atoms, 7×7×7 k-mesh, 13×13×13 k-mesh for the density of states): 55 s on 16 vCPUs (AMD EPYC)."]}}